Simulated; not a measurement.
{"formula": "C7H9AuN4S2", "space_group": "P-1", "property": "refractive index and optical absorption", "method": {"name": "r²SCAN+rVV10 by independent particles, moved to HSE06's gap, without excitons, local fields, phonons or spin–orbit coupling", "program": "dft", "known_error": "In our tests on three crystals of molecules or rare-gas atoms the refractive index was 6 to 9% too high, partly because their relaxed cells are denser than the measured ones."}, "notes": ["Local fields, which are strong in a molecule or a molecular ion, would lower the index most along its bonds, and can halve the birefringence. If p, d or f levels of Au form a band edge, spin–orbit coupling mixes them, which can brighten a weak or forbidden transition, though not one that parity forbids, and can shrink the spread between polarisations.", "The onsets rest on HSE06's gap, which is too narrow in such crystals, and leave out excitons, which lower a real edge and so take back much of that error, or reverse it. In our two tests, that gap lay 0.3 and 0.4 eV above the measured edge of absorption.", "The remaining notes are on the crystal's structure and ground state.", "In a crystal of molecules, the gap in r²SCAN+rVV10 was typically 35 to 45% narrower than by G₀W₀ in our tests.", "With spin–orbit coupling a gap in r²SCAN+rVV10 is usually too narrow, so it needn't be nearer the real one than the gap without."], "caution": "Some of these results are doubtful; see the notes after them.", "values": {"refractive_index_at_long_wavelengths": 1.87, "electronic_permittivity": 3.48, "refractive_index_at_589_nm": 1.93, "refractive_index_at_589_nm_by_polarisation": {"at 30° from b": 1.73, "at 56° from c": 1.99, "at 37° from c": 2.04}, "birefringence_at_long_wavelengths": 0.273, "birefringence_at_589_nm": 0.306, "abbe_number": 20, "onset_of_direct_absorption_at_1_per_μm_eV": 3.85, "onset_above_band_gap_eV": 0.33, "onset_of_direct_absorption_at_10_per_μm_eV": 3.99, "direct_absorption_at_589_nm_per_μm": 0, "efficiency_of_an_ideal_solar_cell_0.5_μm_thick_by_direct_absorption_percent": 0.2}, "structure": {"cell": {"a": 6.115, "b": 8.101, "c": 11.398, "alpha": 77.13, "beta": 82.03, "gamma": 88.93}, "sites": [["Au", "1a", 0, 0, 0], ["Au", "1d", 0.5, 0, 0], ["C", "2i", 0.039, 0.3569, 0.839], ["C", "2i", 0.0601, 0.8035, 0.4728], ["C", "2i", 0.1722, 0.279, 0.3264], ["C", "2i", 0.3253, 0.3189, 0.4822], ["C", "2i", 0.3725, 0.9983, 0.7483], ["C", "2i", 0.4574, 0.4092, 0.156], ["C", "2i", 0.4675, 0.3794, 0.3792], ["N", "2i", 0.0724, 0.4111, 0.734], ["N", "2i", 0.1425, 0.2572, 0.4469], ["N", "2i", 0.2349, 0.9285, 0.7155], ["N", "2i", 0.3683, 0.3533, 0.2836], ["H", "2i", 0.0183, 0.8954, 0.394], ["H", "2i", 0.0551, 0.2413, 0.2745], ["H", "2i", 0.1658, 0.86, 0.5229], ["H", "2i", 0.1421, 0.6969, 0.4422], ["H", "2i", 0.3346, 0.3136, 0.5765], ["H", "2i", 0.4604, 0.5475, 0.1316], ["H", "2i", 0.37, 0.5637, 0.6362], ["H", "2i", 0.3761, 0.6387, 0.8591], ["H", "2i", 0.3521, 0.3601, 0.1017], ["S", "2i", 0.0121, 0.7119, 0.0112], ["S", "2i", 0.4257, 0.904, 0.2094]], "relaxed_in": "r²SCAN+rVV10", "starting_structure": "a measured one from the Crystallography Open Database"}, "ground_state": {"method": "r²SCAN+rVV10", "program": "dft", "energy_above_hull_meV_per_atom": 226, "magnetic_order": "none"}, "notes_on_the_results": {"notes": ["Every transition is moved up by 0.81 eV, which makes the least direct gap 3.78 eV, as in HSE06. The band gap in HSE06 is 3.52 eV, and without phonons nothing is absorbed between the two.", "The transition across r²SCAN+rVV10's least direct gap, at Γ, is forbidden or nearly so: its Kane energy 2|p|²/m is under 0.01 eV. The first transition at that point whose mean Kane energy is 1 eV or more lies 0.35 eV higher.", "Some polarisation reaches 1 per μm at 3.79 eV, and at 4.44 eV all of them do, a spread of 0.65 eV. The first polarisation lies at 43° from b and the last at 10° from b, 52° apart.", "Up to 11 eV, the mean ε₂, smoothed by 0.1 eV, has peaks of 2.2 at 4.1 eV, 4.5 at 6.3 eV, 4.5 at 7.2 eV and 2.5 at 8.7 eV.", "Spin–orbit coupling, which is left out, narrows the least direct gap by 0.23 eV, and may move the onsets by as much."]}, "run_times": {"this_property": ["HSE06 single point with band energies (46 atoms, 20 k-points, bands at 7 k-points): 38 s on 32 vCPUs (Intel Xeon).", "r²SCAN+rVV10 single point with independent-particle optics (46 atoms, 36 k-points, 18-point k-mesh for the optics, 212 bands, k·p interpolation between the k-points): 58 s on 16 vCPUs (Intel Xeon).", "r²SCAN+rVV10 single point with independent-particle optics (46 atoms, 36 k-points, 1 k-point for the optics, 68 empty bands): 38 s on 16 vCPUs (Intel Xeon).", "Together these used 46 vCPU-minutes."]}}